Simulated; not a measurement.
{"formula": "HfSnF6", "space_group": "C2/m", "property": "Bader charges", "method": {"name": "r²SCAN, with Bader's analysis of the density", "program": "our DFT code", "known_error": "In our tests on over 100 crystals, our DFT code's and VASP's mean charges of an element differed by 0.01 e in the median, and by about 0.3 e at most, in perchlorates, where our DFT code's match a calculation with all the electrons."}, "notes": ["A Bader charge is not an oxidation state: in a salt it's usually smaller, and in an alloy it also counts how the atoms share the space.", "Our own script averages the atoms' charges, and gives any maximum of the density on a bond between two like atoms of a non-metal or metalloid to those atoms.", "The values leave out spin–orbit coupling.", "The remaining notes are on the crystal's structure and ground state.", "The gap of a halide in r²SCAN is typically 25 to 35% too narrow, by our tests.", "With spin–orbit coupling a gap in r²SCAN is usually too narrow, so it needn't be nearer the real one than the gap without."], "caution": "The crystal's structure or ground state is in some doubt; see the notes after the results.", "structure": {"cell": {"a": 10.568, "b": 6.23, "c": 6.101, "beta": 125.18}, "sites": [["Hf", "2a", 0, 0, 0], ["Sn", "2d", 0, 0.5, 0.5], ["F", "4i", 0.2268, 0, 0.1563], ["F", "8j", 0.0351, 0.2275, 0.262]], "relaxed_in": "r²SCAN", "starting_structure": "a calculated one from the Alexandria database"}, "values": {"mean_charges_e": {"Hf": 2.92, "Sn": 1.75, "F": -0.78}, "mean_basin_volumes_Å3": {"Hf": 9.8, "Sn": 20.7, "F": 17.9}}, "ground_state": {"method": "r²SCAN", "program": "our DFT code", "energy_above_hull_meV_per_atom": 75, "magnetic_order": "none"}, "notes_on_the_results": {"notes": ["The basins leave out 16% of the cell, where the density is under 0.001 electrons per bohr³.", "The remaining notes are on the crystal's structure and ground state.", "The crystal's relaxation moved far from the starting structure.", "The crystal lies 75 meV per atom above another structure of this formula, one built by analogy with a form of ZrSnF₆, in space group P2/c."]}, "run_times": {"this_property": ["Our DFT code, r²SCAN single point with Bader charges (8 atoms, 6×6×6 k-mesh): 13 s on 4 vCPUs (AMD EPYC)."]}}